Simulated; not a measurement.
{"step": "Si• + NH₃ → Si–NH₂ + H", "site": "a dangling bond on Si, backed by three N", "place": "5.1 Å into the amorphous Si₃N₄ from interface 2, the N face, (000-1), of Al₀.₂₅Ga₀.₇₅N under Si₃N₄", "stack": "Si₃N₄ on the polar faces of Al₀.₂₅Ga₀.₇₅N", "series": ["a molecule that passivates one dangling bond and frees an H atom (at H166, a dangling bond on Si, backed by three N) in a stack of Si₃N₄ on the polar faces of Al₀.₂₅Ga₀.₇₅N, by the molecule", "X• + NH₃ → X–NH₂ + H (X is the site's own atom), at the dangling bond that H166 leaves in a stack of Si₃N₄ on the polar faces of Al₀.₂₅Ga₀.₇₅N, and in stacks of the same bonding, by the channel's share of Al"], "model": "The clean cell has 292 atoms and is 11.5 × 11.5 Å in the plane. It repeats 12 Å of Al₀.₂₅Ga₀.₇₅N and 11 Å of amorphous Si₃N₄, with no vacuum. In the plane the Al₀.₂₅Ga₀.₇₅N has r²SCAN's lattice constant of GaN (a = 3.184 Å). About a quarter of each plane's cations are Al, at random, but its band edges are an ordered alloy's. The film is one small network of about 3.0 g/cm³, which stands in for the glass. 10% of its atoms are H, which its band edges and permittivity leave out. Interface 1 has ten Ga–N and three Al–N bonds to the film. Interface 2 has seven N–Si bonds to the film, with three threefold N atoms left unbonded to it. Both faces' bonding was chosen by counting electrons, to fill every bond and to offset the crystal's polarisation. In r²SCAN the highest filled level, which lies mostly on N in the film, is 0.5 eV over the channel's valence edge. The cell has one twofold N atom, five fourfold N atoms and one fivefold Si atom. The cell has the bonds of a model of Si₃N₄ on the polar faces of GaN. That is one of 48 networks that were annealed by switching bonds under a model of springs, with 21 H atoms on chosen sorts of site. The learned potential PET-MAD relaxed the lowest, and r²SCAN chose among eight for a low energy, a clean gap, a small field in the channel and a usual density. The cell was aged until 47 anneals and pushes with PET-MAD proposed nothing that r²SCAN put 0.01 eV lower. r²SCAN then relaxed its atoms and its period. A real interface has many local structures, and this is only one.", "method": "Plane-wave PAW DFT in our DFT code, with waves that fade out about a cutoff of 510 eV and end at 561, the one k-point (¼, ¼, ¼) and 0.01 eV of Gaussian smearing. A model of springs sketched routes for this step, with its possible partners and the sides from which they meet. PET-MAD and another learned potential followed those, and proposed 3 routes. The meta-GGA r²SCAN took a single point at each one's top, and relaxed the ends of each, with all atoms free in a fixed lattice. It ran a climbing-image nudged elastic band of five inner images on 1 of them. The screened hybrid HSE06 then relaxed that route's ends and band again. The values in the double range-separated hybrid HISS and the long-range corrected hybrid LC-ωPBE are single points on HSE06's structures. The values in r²SCAN+rVV10 and the GGA RPBE are single points on r²SCAN's structures. The periodic images of each stage's fitted dipole are removed by this study's own model of layered dielectrics. Every functional's start, top and end were solved with a search for lower electronic states. This is one step at one site of one model, and another mechanism can be lower. The energies have no vibrations, tunnelling or temperature.", "known_errors": "Against 10 measured activation energies of H₂'s reaction with dangling bonds and of the H's loss, with zero-point terms, HSE06 was 0.35 eV off on average (16% of their size). That missed our marks, but beat predicting no change between like cases. The others' mean misses were: HISS 0.36 eV (17%), r²SCAN 0.39 eV (18%). At the Si and Ge of a channel, its barriers counted from H₂ in the gas were on average 0.33 eV too low (21%), and its energies to free an H atom 0.48 eV too high (18%). Some of the measured barriers count from H₂ dissolved in the oxide, which could move that first error by 0.1 eV (6%) either way. Those are all in Si, SiGe, SiC or SiO₂, and no other material's, passivant's or step's energy was checked. In 162 cases drawn at random, a wider search from another seed found a top over 0.1 eV lower in r²SCAN for 11, by up to 1.05 eV (65% of its barrier). In 124 cases, VASP's r²SCAN barrier on the same structures differed by 0.01 eV on average (0.9%). A site alone was relaxed once from the clean stack's structure, with no search for lower forms. ", "notes": ["In HSE06 and r²SCAN the step between the relaxed ends differs from its name, as N157–Si201 also forms and Si165–N293 is bonded at both ends.", "In HSE06 the program warned that an end may lie above its minimum, which would make the barrier from it too low.", "In HSE06, HISS, LC-ωPBE, r²SCAN and r²SCAN+rVV10 the start has spin or a change of bonds elsewhere in the stack. Its energy then depends on this thin cell, so no barrier or reaction energy uses it.", "In RPBE the start has an electron in the stack's own bands, or on atoms further from the site. Its energy then may depend on this thin cell, so no barrier or reaction energy uses it."], "conventions": "The reaction energy is the end's less the start's. Each is this route's own local minimum, with the reactants or the products side by side, and their lowest form can lie well under it. Atoms keep their numbers in the clean stack, but for added ones and the site's own H, which follow those, and z runs across the layers. Each near atom is given in one periodic image, so a bond may cross the cell's edge. An IAO charge is an atom's charge in our DFT code's intrinsic atomic orbitals.", "bonds_in_HSE06": {"broken": ["N293–H296"], "formed": ["N157–Si201"]}, "reverse_barrier_eV": {"HSE06": 0.22, "HISS": 0.38, "LC-ωPBE": 0.43, "r²SCAN": 0.21, "r²SCAN+rVV10": 0.23, "RPBE": 0.0}, "eV over the neutral dangling bond alone and NH₃ in the gas": {"top": {"HSE06": 1.1, "HISS": 1.04, "LC-ωPBE": 1.05, "r²SCAN": 0.8, "r²SCAN+rVV10": 0.49, "RPBE": 1.77}, "end": {"HSE06": 0.88, "HISS": 0.66, "LC-ωPBE": 0.63, "r²SCAN": 0.59, "r²SCAN+rVV10": 0.26, "RPBE": 1.77}}, "paths": {"HSE06": {"distance_along_it_angstrom": [0.0, 0.74, 1.26, 2.3, 2.98, 3.74, 4.53], "uncorrected_energy_eV": [0.0, -0.01, 0.15, 1.24, 1.22, 1.16, 1.02], "lengths_angstrom": {"N157–Si201": [2.49, 2.07, 2.03, 1.94, 1.94, 1.94, 1.93], "N293–H296": [1.02, 1.02, 1.02, 1.93, 2.39, 2.58, 2.72]}}, "r²SCAN": {"distance_along_it_angstrom": [0.0, 0.75, 1.34, 2.09, 3.18, 3.63, 4.63], "uncorrected_energy_eV": [0.0, 0.0, 0.22, 1.18, 1.14, 1.12, 0.97], "lengths_angstrom": {"N157–Si201": [2.49, 2.07, 2.02, 1.95, 1.96, 1.96, 1.94], "N293–H296": [1.03, 1.03, 1.03, 1.51, 2.46, 2.61, 2.71]}}}, "hydrogen's_vibrations_in_r²SCAN": {"moving_atoms_with_all_others_held": ["H296"], "harmonic_modes_per_cm": {"start": [1154, 1161, 3225], "top": [375, 764, 1043], "end": [312, 451, 545]}, "note": "The top's unstable mode needs atoms that are held here, so it isn't among these, and the top's zero-point term keeps a mode too many.", "zero_point_energy_to_add_eV": {"barrier": {"H": -0.208, "D": -0.147}, "reverse_barrier": {"H": 0.054, "D": 0.038}, "reaction_energy": {"H": -0.262, "D": -0.186}}}, "rates": {"about": "Estimates as (kT/h) exp(−barrier/kT), with any zero-point term above, and with no entropy or tunnelling. They are for atoms that already lie as at that end, so the supply of a reactant isn't in them. A barrier under 0.15 eV has none, nor has a path with no top between its ends, or an end that is held or that lies over a dip. The isotope ratio is from the harmonic partition functions of the modes above. An error of 0.1 eV is a factor of 18 at 125 °C, and of 6 at 400 °C.", "reverse at 125 °C": {"log10_per_second": {"HSE06": 9.5, "HISS": 7.4, "LC-ωPBE": 6.8, "r²SCAN": 9.6, "r²SCAN+rVV10": 9.3}, "spread_in_decades": 2.8, "rate_over_that_with_D_for_every_moving_H": 0.8}, "reverse at 400 °C": {"log10_per_second": {"HSE06": 11.1, "HISS": 9.9, "LC-ωPBE": 9.5, "r²SCAN": 11.2, "r²SCAN+rVV10": 11.0}, "spread_in_decades": 1.7, "rate_over_that_with_D_for_every_moving_H": 0.9}}, "electrons_in_HSE06": {"gap of Al₀.₂₅Ga₀.₇₅N, eV": 3.72, "start": {"iao_charges": {"N293": -0.69, "H294": 0.35, "H295": 0.33, "H296": 0.35, "Si165": 1.48}, "hirshfeld_spins": {"Si201": 0.42, "N157": 0.14, "N241": 0.07}}, "top": {"iao_charges": {"N293": -0.87, "H294": 0.32, "H295": 0.3, "H296": 0.01, "Si165": 1.47}, "hirshfeld_spins": {"H296": 0.28, "N177": 0.21, "Si191": 0.12, "N236": 0.11}, "localised orbitals over the valence edge of Al₀.₂₅Ga₀.₇₅N": [{"eV": 1.35, "spin": "up", "filling": 1.0, "largest_shares": {"H296": 0.26, "N177": 0.22, "N293": 0.12, "N236": 0.11}}, {"eV": 3.63, "spin": "down", "filling": 0.0, "largest_shares": {"H296": 0.33, "N177": 0.18, "N236": 0.1, "Si191": 0.07}}]}, "end": {"iao_charges": {"N293": -0.92, "H294": 0.32, "H295": 0.3, "H296": -0.03, "Si165": 1.48}, "hirshfeld_spins": {"H296": 0.64}, "localised orbitals over the valence edge of Al₀.₂₅Ga₀.₇₅N": [{"eV": 0.62, "spin": "up", "filling": 1.0, "largest_shares": {"H296": 0.19, "N169": 0.09, "N177": 0.05, "N261": 0.05}}, {"eV": 4.72, "spin": "down", "filling": 0.0, "largest_shares": {"H296": 0.39}}]}}, "ends_in_HSE06": {"start": [{"atom": "N293", "bonds_angstrom": {"H294": 1.021, "H296": 1.024, "H295": 1.031, "Si165": 1.81}, "bond_angles_degrees": [104.5, 105.3, 105.8, 107.1, 115.1, 118.1]}, {"atom": "H294", "bonds_angstrom": {"N293": 1.021}}, {"atom": "H295", "bonds_angstrom": {"N293": 1.031}}, {"atom": "H296", "bonds_angstrom": {"N293": 1.024}}, {"atom": "Si165", "bonds_angstrom": {"N287": 1.662, "N257": 1.685, "N252": 1.71, "N293": 1.81}, "bond_angles_degrees": [102.5, 102.8, 105.6, 106.8, 117.2, 119.6]}], "end": [{"atom": "N293", "bonds_angstrom": {"H295": 1.003, "H294": 1.005, "Si165": 1.672}, "bond_angles_degrees": [109.0, 113.3, 125.4]}, {"atom": "H294", "bonds_angstrom": {"N293": 1.005}}, {"atom": "H295", "bonds_angstrom": {"N293": 1.003}}, {"atom": "H296", "bonds_angstrom": {}}, {"atom": "Si165", "bonds_angstrom": {"N293": 1.672, "N287": 1.681, "N257": 1.703, "N252": 1.737}, "bond_angles_degrees": [101.1, 105.1, 107.0, 112.6, 114.1, 116.9]}]}, "near_atoms_in_HSE06_angstrom": {"start": {"H296": [0.59, 0.56, 0.34], "Si191": [-1.71, -0.73, -0.24], "N293": [0.63, 1.58, 0.42], "H295": [-0.34, 1.88, 0.56], "N177": [-0.5, -1.65, 0.54], "H178": [0.18, -2.03, -0.13], "H294": [0.88, 1.94, -0.5], "N236": [-1.56, 0.79, -1.1], "Si165": [1.83, 1.93, 1.74], "H158": [0.37, -0.3, -3.18], "H170": [3.0, 1.16, -0.82], "Si234": [-2.79, 1.33, 0.04], "N257": [2.21, 0.39, 2.3], "N273": [-0.77, 0.87, 3.02], "N169": [3.0, 0.33, -1.38], "N278": [1.02, -2.68, -1.85], "N157": [-0.59, -0.51, -3.46], "Si189": [0.92, 0.0, 3.34], "N239": [-2.09, 2.61, 0.94], "Si201": [-0.71, -2.8, -2.5], "N284": [-0.53, 3.64, -1.24], "Si227": [-1.94, 2.24, 2.7], "N287": [3.22, 2.4, 0.96], "Si213": [-1.86, 3.89, -0.24], "N252": [1.27, 2.82, 3.08], "N262": [2.23, 3.79, -1.25], "Si202": [0.81, 4.58, -0.7], "Si212": [0.27, 4.1, 2.59], "Si233": [4.4, 2.49, 2.25]}, "top, those over 0.1 Å from the start": {"H296": [0.0, 0.0, 0.0], "Si191": [-1.6, -0.59, -0.16], "N293": [0.61, 1.76, 0.48], "N177": [-0.68, -1.82, 0.62], "H178": [0.08, -2.08, -0.02], "N236": [-1.68, 0.94, -1.13], "H158": [0.29, -0.57, -3.05], "H170": [2.87, 1.1, -0.78], "Si234": [-2.86, 1.41, 0.06], "N157": [-0.67, -0.83, -3.27], "N239": [-2.18, 2.7, 0.96], "Si201": [-0.63, -2.63, -2.54]}, "end, those over 0.1 Å from the start": {"H296": [0.85, -0.09, -1.08], "Si191": [-1.73, -0.66, -0.17], "N293": [0.48, 1.95, 0.69], "H295": [-0.2, 1.24, 0.9], "H178": [0.16, -1.92, -0.06], "H294": [0.53, 2.06, -0.31], "H158": [0.29, -0.6, -3.04], "H170": [2.86, 1.12, -0.78], "N157": [-0.68, -0.86, -3.27], "N239": [-2.27, 2.72, 0.96], "Si201": [-0.63, -2.65, -2.54]}}, "run_times": ["r²SCAN relaxation in our DFT code (292 atoms): 58 s on 16 vCPUs (AMD EPYC).", "r²SCAN single point with a search for lower states in our DFT code, 5 runs (291 to 295 atoms): 137 to 372 s each on 16 vCPUs (AMD EPYC, Intel Xeon).", "sketches of the reaction's routes from a model of springs: 4 s on 2 vCPUs (AMD EPYC).", "searches for saddles and their ends with a learned potential, and not DFT (295 atoms): 38 s on one shared H100.", "r²SCAN single point in our DFT code, 3 runs (295 atoms): 121 to 136 s each on 16 vCPUs (AMD EPYC).", "r²SCAN relaxation of a reaction's end in our DFT code, 8 runs (291 to 295 atoms): 162 to 1,696 s each on 16 vCPUs (AMD EPYC, Intel Xeon).", "search of the reaction's routes with the learned potential PET-MAD (295 atoms): 1,081 s on 16 vCPUs (Intel Xeon).", "r²SCAN elastic band in our DFT code (295 atoms): 134 s on one H100.", "HSE06 relaxation in our DFT code (292 atoms): 342 s on 16 vCPUs (AMD EPYC).", "HSE06 single point with a search for lower states in our DFT code, 2 runs (291 to 292 atoms): 32 to 37 s each on one H200.", "HSE06 relaxation of a reaction's end in our DFT code, 2 runs (295 atoms): 964 to 1,233 s each on 32 vCPUs (Intel Xeon).", "HSE06 elastic band in our DFT code (295 atoms): 15,915 s on 32 vCPUs (Intel Xeon).", "HSE06 single point with a search for lower states in our DFT code, 3 runs (295 atoms): 39 to 40 s each on one H100.", "HSE06 relaxation of a reaction's end in our DFT code (291 atoms): 20 s on one H200.", "HISS single point with a search for lower states in our DFT code, 3 runs (295 atoms): 49 to 51 s each on one H100.", "HISS single point with a search for lower states in our DFT code, 2 runs (291 to 292 atoms): 48 to 59 s each on one H200.", "RPBE single point with a search for lower states in our DFT code, 5 runs (291 to 295 atoms): 109 to 732 s each on 16 vCPUs (AMD EPYC, Intel Xeon, Intel Xeon 6975P-C).", "r²SCAN+rVV10 single point with a search for lower states in our DFT code, 5 runs (291 to 295 atoms): 167 to 448 s each on 16 vCPUs (AMD EPYC, Intel Xeon, Intel Xeon 6975P-C).", "LC-ωPBE single point with a search for lower states in our DFT code, 3 runs (295 atoms): 71 to 87 s each on one H100.", "LC-ωPBE single point with a search for lower states in our DFT code, 2 runs (291 to 292 atoms): 65 to 80 s each on one H200.", "r²SCAN displacements of hydrogen in our DFT code, 3 runs (295 atoms): 701 to 1,158 s each on 16 vCPUs (Intel Xeon)."]}